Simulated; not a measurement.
{"material": "amorphous Al₉₁Hf₉ oxide", "family": "amorphous high-κ oxides", "design": {"base": "Al", "second": "Hf", "second_percent": 9, "third": null, "third_percent": 0, "fourth": null, "fourth_percent": 0, "nitrogen": 0}, "nominal_atomic_percent": {"Al": 35.76, "Hf": 3.54, "O": 60.71}, "method": "One cell of this glass, which learned potentials quenched from the melt and DFT then relaxed. One cell's values scatter about the glass's. Springs kept the hot anions from pairing. So fast a quench leaves more disorder than a real glass has, and the composition may really crystallise or unmix. VASP then calculated the cells in r²SCAN+rVV10 at one k-point, without spin. A cell counts as relaxed if no force is over 0.15 eV/Å. A learned potential proposes how the ions follow a strain or a field, and directions in which it slides are pinned. That can leave one cell's modulus a fifth too high. The moduli are Voigt's averages, an upper bound. Neighbours are counted within 1.32 times the cation's usual distance to its three nearest anions, and their means are over the cations. The mean bond length averages each kind of bond's median. The formation energy is from the elements' crystals and molecules, whose runs had their own cutoff and k-meshes, with no correction. The electrons' responses are plain r²SCAN's. The spectrum is of independent electrons on a finer mesh, with the empty bands raised by HSE06's shift. Tauc's line is fitted where α is 30,000 to 200,000 per cm, and no gap is given where it ends well below the cells' lowest transitions. The index is at 633 nm, from ε∞ in a finite field, with that spectrum's dispersion.", "check_against_measurements": {"summary": "Against measurements on dense films and bulk glasses of oxides and oxynitrides, this method's mean error, and its root-mean-square error in a change, were: density 1% low and 5% (45 cases); Young's modulus 18% low and 21% (29 cases); index 1% high and 3% (34 cases); dielectric constant κ 3% low and 37% (76 cases); Tauc gap 13% low and 23% (31 cases, and 1 with no value). Over amorphous materials of all sorts, they were 1% high and 2% for 50 bond lengths, and 1% high and 13% for 53 coordination numbers. No formation energy or thermal conductivity was compared.", "properties": {"density": {"bar": "met", "least_change_taken_as_resolved": "12%"}, "Young's modulus": {"bar": "missed, with an error in a change of 21% (23% among films), against a bar of 11% and 64% for predicting no change", "least_change_taken_as_resolved": "26%"}, "refractive index": {"bar": "missed, with an error in a change of 4.1% among films, against a bar of 3.5% and 19% for predicting no change", "least_change_taken_as_resolved": "7%"}, "dielectric constant κ": {"bar": "missed, with an error in a change of 37% (45% among films), against a bar of 15% and 90% for predicting no change", "least_change_taken_as_resolved": "57%"}, "Tauc gap": {"bar": "missed, with an error in a change of 23%, against a bar of 9% and 39% for predicting no change", "least_change_taken_as_resolved": "26%"}, "mean bond length": {"bar": "missed, with an error in a change of 2.7% among films, against a bar of 2% and 22% for predicting no change", "least_change_taken_as_resolved": "4%"}, "mean coordination number": {"bar": "missed, with an error in a change of 13% (15% among films), against a bar of 10% and 69% for predicting no change", "least_change_taken_as_resolved": "17%"}}}, "atoms_in_the_cell": {"Al": 36, "Hf": 3, "O": 60}, "density_g_per_cm3": 3.696, "youngs_modulus_gpa": 146.771, "mean_coordination": 4.513, "mean_bond_length_angstrom": 1.83, "formation_energy_ev_per_atom": -3.244, "bulk_modulus_gpa": 100.568, "shear_modulus_gpa": 58.392, "failures": [], "structure_from_the_learned_potential": {"cubic_cell_side_angstrom": 10.368, "positions_angstrom": {"Al": [[8.333, 8.137, 3.586], [2.626, 3.886, 4.566], [7.034, 2.833, 5.164], [9.171, 7.36, 6.072], [6.573, 6.569, 7.653], [7.911, 5.159, 2.958], [4.797, 8.513, 6.799], [7.175, 9.501, 8.917], [3.069, 10.296, 1.446], [2.712, 10.221, 8.559], [0.964, 2.152, 6.68], [7.157, 9.99, 5.778], [8.588, 1.594, 7.62], [6.917, 7.507, 0.932], [10.237, 9.622, 7.78], [7.379, 4.7, 9.962], [7.431, 1.567, 10.212], [10.06, 2.733, 3.73], [0.392, 5.767, 3.84], [4.758, 1.427, 9.927], [0.241, 4.557, 8.731], [4.214, 1.523, 3.164], [2.763, 5.885, 6.573], [5.097, 6.088, 4.666], [10.263, 4.367, 1.002], [9.442, 8.983, 0.842], [9.061, 7.031, 9.035], [1.881, 0.595, 4.183], [2.908, 5.143, 9.852], [5.392, 9.073, 3.587], [6.125, 3.331, 7.863], [7.547, 0.959, 3.172], [9.695, 1.285, 1.529], [1.102, 8.365, 2.778], [1.216, 7.511, 9.496], [1.639, 8.028, 5.678]], "Hf": [[5.291, 3.812, 2.113], [3.581, 7.02, 1.691], [3.922, 1.717, 6.629]], "O": [[2.542, 3.107, 6.141], [7.093, 9.518, 3.189], [8.133, 8.599, 5.339], [5.202, 7.69, 0.943], [7.733, 8.977, 0.389], [10.142, 7.549, 0.122], [3.597, 5.287, 5.116], [6.766, 3.049, 9.619], [9.201, 4.509, 9.893], [10.041, 0.803, 7.018], [3.356, 0.309, 10.125], [2.33, 1.043, 2.549], [9.391, 1.063, 3.274], [7.686, 2.954, 6.959], [4.094, 10.037, 7.493], [1.369, 9.102, 8.702], [9.744, 8.595, 2.597], [3.701, 3.282, 3.34], [7.493, 1.118, 4.987], [8.847, 1.314, 9.314], [1.264, 6.299, 5.561], [2.355, 8.729, 1.602], [1.63, 9.178, 4.307], [4.614, 7.44, 3.557], [2.132, 1.2, 7.638], [6.173, 0.411, 9.769], [5.596, 6.787, 6.19], [3.133, 7.714, 6.581], [0.799, 1.752, 4.899], [6.008, 2.143, 3.35], [6.241, 5.03, 8.405], [0.942, 4.109, 4.045], [3.976, 5.049, 0.99], [4.63, 2.393, 8.463], [7.356, 0.188, 7.419], [8.893, 8.793, 8.548], [8.332, 6.541, 7.377], [10.363, 2.855, 1.841], [6.137, 4.986, 3.761], [2.952, 5.164, 8.123], [2.651, 6.874, 10.192], [3.545, 0.924, 4.785], [8.388, 3.611, 4.078], [0.33, 6.34, 8.445], [4.653, 2.183, 1.135], [0.091, 10.352, 0.732], [9.664, 5.33, 2.342], [7.886, 1.433, 1.468], [6.078, 8.236, 8.147], [0.108, 3.405, 7.505], [7.494, 6.961, 2.533], [5.45, 2.991, 6.102], [4.524, 10.18, 2.529], [9.271, 6.615, 4.47], [1.635, 6.697, 2.908], [0.152, 8.457, 6.477], [7.569, 6.527, 9.94], [1.312, 4.44, 10.227], [5.521, 9.371, 5.366], [7.064, 4.547, 1.397]]}}, "structure_relaxed_by_dft": {"cubic_cell_side_angstrom": 10.348, "positions_angstrom": {"Al": [[8.318, 8.123, 3.586], [2.622, 3.872, 4.558], [7.022, 2.83, 5.155], [9.153, 7.334, 6.068], [6.549, 6.565, 7.65], [7.903, 5.16, 2.958], [4.79, 8.5, 6.778], [7.165, 9.481, 8.909], [3.067, 10.271, 1.434], [2.703, 10.195, 8.542], [0.959, 2.142, 6.67], [7.16, 9.982, 5.785], [8.603, 1.629, 7.626], [6.888, 7.516, 0.941], [10.212, 9.591, 7.762], [7.349, 4.706, 9.946], [7.412, 1.58, 10.203], [10.043, 2.728, 3.714], [0.391, 5.752, 3.832], [4.746, 1.42, 9.911], [0.237, 4.55, 8.697], [4.206, 1.519, 3.147], [2.76, 5.865, 6.558], [5.09, 6.073, 4.656], [10.242, 4.38, 0.987], [9.432, 8.958, 0.833], [9.037, 6.992, 9.028], [1.866, 0.595, 4.162], [2.915, 5.115, 9.834], [5.386, 9.055, 3.579], [6.097, 3.33, 7.847], [7.548, 0.952, 3.173], [9.677, 1.292, 1.498], [1.104, 8.348, 2.765], [1.219, 7.483, 9.469], [1.639, 8.01, 5.663]], "Hf": [[5.299, 3.788, 2.116], [3.564, 6.996, 1.69], [3.908, 1.709, 6.613]], "O": [[2.524, 3.108, 6.139], [7.084, 9.5, 3.183], [8.116, 8.578, 5.339], [5.178, 7.706, 0.945], [7.723, 8.97, 0.39], [10.127, 7.518, 0.12], [3.591, 5.275, 5.1], [6.734, 3.055, 9.614], [9.174, 4.542, 9.858], [10.025, 0.795, 7.014], [3.354, 0.303, 10.099], [2.323, 1.043, 2.53], [9.393, 1.057, 3.251], [7.661, 2.955, 6.952], [4.083, 10.023, 7.469], [1.366, 9.072, 8.678], [9.728, 8.569, 2.588], [3.701, 3.278, 3.335], [7.503, 1.12, 4.984], [8.851, 1.362, 9.329], [1.26, 6.277, 5.554], [2.351, 8.705, 1.582], [1.628, 9.159, 4.291], [4.611, 7.421, 3.552], [2.126, 1.199, 7.63], [6.169, 0.416, 9.749], [5.595, 6.78, 6.174], [3.136, 7.695, 6.563], [0.792, 1.748, 4.893], [6.006, 2.131, 3.357], [6.21, 5.028, 8.396], [0.945, 4.095, 4.026], [3.981, 5.032, 0.995], [4.617, 2.386, 8.447], [7.369, 0.202, 7.425], [8.877, 8.76, 8.539], [8.305, 6.516, 7.369], [10.327, 2.866, 1.819], [6.137, 4.967, 3.767], [2.963, 5.146, 8.105], [2.646, 6.843, 10.173], [3.527, 0.927, 4.768], [8.38, 3.604, 4.07], [0.33, 6.326, 8.41], [4.648, 2.155, 1.15], [0.102, 10.326, 0.728], [9.647, 5.331, 2.336], [7.86, 1.436, 1.475], [6.059, 8.23, 8.133], [0.065, 3.373, 7.492], [7.469, 6.953, 2.535], [5.431, 2.987, 6.085], [4.511, 10.155, 2.526], [9.249, 6.594, 4.463], [1.644, 6.682, 2.909], [0.15, 8.439, 6.454], [7.529, 6.529, 9.932], [1.305, 4.427, 10.192], [5.52, 9.369, 5.358], [7.06, 4.541, 1.4]]}}, "run_times": ["melt and quench on the learned potential PET-MAD-S 1.6 (with VASP's single points, to correct its pressure), 6 runs (99 to 102 atoms): 2,658 to 6,826 s each on 4 vCPUs (AMD EPYC, Intel Xeon).", "r²SCAN+rVV10 relaxation in VASP, 6 runs (99 to 102 atoms): 201 to 434 s each on 16 vCPUs (AMD EPYC, Intel Xeon).", "r²SCAN response to a field in VASP, 4 runs (99 to 102 atoms): 814 to 1,072 s each on 16 vCPUs (AMD EPYC, Intel Xeon).", "r²SCAN+rVV10 force constants in VASP, 4 runs (99 to 102 atoms): 461 to 844 s each on 16 vCPUs (AMD EPYC).", "r²SCAN+rVV10 elastic constants in VASP, 6 runs (99 to 102 atoms): 643 to 1,066 s each on 16 vCPUs (AMD EPYC, Intel Xeon).", "HSE06 levels in VASP, 4 runs (99 to 102 atoms): 108 to 242 s each on 16 vCPUs (AMD EPYC, Intel Xeon).", "r²SCAN optical spectrum in VASP, 4 runs (99 to 102 atoms): 299 to 626 s each on 16 vCPUs (AMD EPYC, Intel Xeon)."]}